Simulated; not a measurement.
{"formula": "VNi3Ir", "space_group": "Cm", "property": "Mössbauer parameters", "of": {"nucleus": "193Ir"}, "method": {"name": "r²SCAN", "program": "dft", "known_error": "These runs use the DFT code's usual PAW data, as the ground state did."}, "notes": ["The hyperfine field rests on the calculated magnetic order, leaves out its orbital and dipolar parts, which can be as large, and isn't given as a value. It has hardly been tested at this nucleus, and may be several times off.", "Spin–orbit coupling is left out, which can move the gradients at and beside Ir. In our tests it moved some heavy elements' by next to nothing, and Bi's in Bi₂Se₃ by over half.", "The gradients are those of the magnetic state, whose order, uneven filling of the orbitals or slight distortion can give a site a gradient or an asymmetry that the structure's symmetry forbids.", "The remaining notes are on the crystal's structure and ground state.", "r²SCAN can give a metal moments that are too large, or that the real one lacks, and can choose the wrong order."], "values": {"sites": {"Ir": {"isomer_shift_mm_per_s": 1.44, "quadrupole_splitting_mm_per_s": -1.6, "Vzz_1e21_V_per_m2": -10.4, "asymmetry": 0.11, "Vzz_axis": "at 80° to its shortest bond (to V)", "contact_hyperfine_field_T": null}}}, "structure": {"cell": {"a": 8.013, "b": 3.59, "c": 5.657, "beta": 133.85}, "sites": [["V", "2a", 0, 0, 0], ["Ni", "2a", 0.1911, 0, 0.5831], ["Ni", "2a", 0.4017, 0, 0.208], ["Ni", "2a", 0.7966, 0, 0.4], ["Ir", "2a", 0.5979, 0, 0.8036]], "relaxed_in": "r²SCAN", "starting_structure": "a calculated one from the Alexandria database"}, "ground_state": {"method": "r²SCAN", "program": "dft", "energy_above_hull_meV_per_atom": 56, "magnetic_order": "ferromagnetic"}, "notes_on_the_results": {"notes": ["The parameters are for atoms at rest. Velocities are for the γ ray of 73 keV. The splitting has the sign of eQVzz, for the ground level's tabulated quadrupole moment Q of +751 mb (Stone, IAEA, INDC(NDS)-0833, 2021).", "At Ir the calculation gives a contact hyperfine field of +4.5 T, counted as positive along the crystal's net spin moment.", "By Löwdin's projections in the DFT code, Ir's d orbitals hold 8.02 electrons, and dxy + dx²−y² − (dxz + dyz)/2 − dz² is −0.06, with z along the axis of Vzz. These counts move charge from anions to cations, so they compare only between sites with like neighbours, and to about 0.03 electron. A positive imbalance makes Vzz more positive, but uneven p orbitals, which aren't counted, often outweigh it.", "The isomer shift is against Ir metal, from the density at the nucleus by a straight line that is fitted to the measured shifts of 7 sites. So few sites make the known error itself unsure, and five of them are complex ions, which we calculated in salts of our own choice."]}, "run_times": {"this_property": ["r²SCAN single point with electric field gradients (5 atoms, 6,912 k-points, spin-polarised): 6.5 min on 16 vCPUs (Intel Xeon).", "r²SCAN single point with electric field gradients on a coarser k-mesh as a check (5 atoms, 3,072 k-points, spin-polarised): 2.4 min on 16 vCPUs (Intel Xeon).", "r²SCAN single point (5 atoms, 1,568 k-points, spin-polarised): 76 s on 16 vCPUs (AMD EPYC).", "Together these used 2.7 vCPU-hours."]}}